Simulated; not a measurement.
{"formula": "Ca2Au5Zn4", "space_group": "Immm", "property": "plasma frequency and Fermi velocity", "method": {"name": "r²SCAN", "program": "The DFT code and BoltzTraP2 26.3.1", "known_error": "In our tests on 28 metals, its plasma frequencies missed the measured ones by 13% in the median and were mostly too high, most of all in the magnets Fe and FeSn, at 1.7 and 2.6 times the measured."}, "notes": ["BoltzTraP2 interpolated the bands from 2902 irreducible k-points. The sums over the Fermi surface are at 300 K, without spin–orbit coupling. The plasma frequency is Drude's, unscreened. All electrons are taken to have one mean free path λ, which isn't calculated. Correlations that make electrons heavier are left out."], "structure": {"cell": {"a": 5.54, "b": 8.315, "c": 9.53}, "sites": [["Ca", "4g", 0, 0.2493, 0], ["Au", "2b", 0, 0.5, 0.5], ["Au", "8m", 0.2489, 0, 0.2846], ["Zn", "8l", 0, 0.2574, 0.3348]], "relaxed_in": "r²SCAN", "starting_structure": "a calculated one from the Alexandria database"}, "values": {"plasma_frequency_eV": 4.54, "rms_fermi_velocity_1e5_m_per_s": 6.66, "resistivity_times_mean_free_path_1e-16_ohm_m2": 17.4, "lowest_plasma_frequency_eV": 3.52, "highest_plasma_frequency_eV": 5.6, "resistivity_times_mean_free_path_along_best_axis_1e-16_ohm_m2": 12.8, "resistivity_times_mean_free_path_along_worst_axis_1e-16_ohm_m2": 24.9}, "ground_state": {"method": "r²SCAN", "program": "dft", "energy_above_hull_meV_per_atom": 98, "magnetic_order": "none"}, "notes_on_the_results": {"notes": ["The plasma frequency is 5.60 eV along b, 4.27 along a and 3.52 along c, with a root mean square of 4.54. On their own k-mesh, these sums have 0.36 states per eV and atom at the Fermi level.", "The resistivity times λ is 12.8 × 10⁻¹⁶ Ω m² along b, 18.3 along a and 24.9 along c, with a harmonic mean of 17.4."]}, "run_times": {"this_property": ["r²SCAN single point with band energies, 11 runs (11 atoms, 192 k-points): from 5 s (bands at 71 k-points) to 63 s (bands at 1,106 k-points) on 16 vCPUs, summing to 6.2 min.", "BoltzTraP2, band interpolation and Boltzmann transport, 5 runs (11 atoms): from 6 s (5 bands, 71 irreducible k-points) to 48 s (6 bands, 2,902 irreducible k-points) on 4 vCPUs (AMD EPYC), summing to 84 s.", "Together these used 1.8 vCPU-hours."]}}